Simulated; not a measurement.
{"formula": "La2Mg5Zn12", "space_group": "R-3m", "property": "relaxed structure and formation energy", "method": {"name": "r²SCAN", "program": "dft", "known_error": "On alloys and other crystals with few anions or none in our tests, it missed measured formation enthalpies by 0.05 eV per atom and volumes by 1.5% on average. Its competing phases and elements may have used any of our builds. Put on one zero, their energies agreed within 0.13 meV per atom in nine of ten, but about one magnetic run in fifty ended in another state."}, "notes": ["A learned potential took the relaxation's first steps, and DFT finished it. No distortion of lower symmetry was looked for, except any that an order of spins or orbitals brings, so the crystal may be unstable against one.", "The hull is built from a list of measured and predicted phases of these elements, in the same method. Most of those were relaxed by a learned potential and then loosely by DFT, which in a few left the potential's cell as it was.", "The states at the Fermi level are averaged over about 0.1 eV.", "A label such as Mg1 counts that element's sites, in the structure's order.", "The formation energy is relative to double hcp La, hcp Mg and hcp Zn.", "Our list of phases has no other structure of this formula, so none was compared."], "values": {"formation_energy_eV_per_atom": -0.232, "energy_above_hull_meV_per_atom": 32, "cohesive_energy_eV_per_atom": 2.03, "band_gap_eV": 0.0, "states_at_fermi_level_per_eV_per_atom": 0.29, "unenhanced_sommerfeld_coefficient_mJ_per_K2_per_mol_of_atoms": 0.68, "density_g_per_cm3": 5.7, "volume_Å3_per_atom": 18.15, "magnetic_order": "none", "dimensions_of_bonding": 3, "is_polar": false, "nearest_neighbours_Å": {"Zn–Zn": 2.61, "Mg–Zn": 2.69, "Mg–Mg": 2.75, "La–Zn": 3.25}, "neighbours": {"La": "15 Zn at 3.25 to 3.58 Å and 4 Mg (1 at 3.36 and 3 at 3.63 Å)", "Mg1": "4 Mg (1 at 2.75 and 3 at 2.84 Å), 9 Zn (3 at 3.01 and 6 at 3.02 Å) and 1 La at 3.36 Å", "Mg2": "8 Zn (4 at 2.69 and 4 at 2.75 Å), 2 Mg at 2.84 Å and 2 La at 3.63 Å [icosahedron]", "Zn1": "4 Mg (2 at 2.69 and 2 at 3.02 Å), 6 Zn (2 at 2.69, 2 at 2.87 and 2 at 2.88 Å) and 2 La at 3.33 Å [distorted icosahedron]", "Zn2": "6 Zn (2 at 2.61, 2 at 2.87 and 2 at 2.88 Å), 3 Mg (2 at 2.75 and 1 at 3.01 Å) and 3 La (1 at 3.25, 1 at 3.49 and 1 at 3.58 Å) [distorted icosahedron]"}, "lowest_mixture_of_other_formulas": [{"formula": "LaMgZn5", "space_group": "Pnma", "share_of_atoms": 0.639, "formation_energy_eV_per_atom": -0.319, "structure_is_by_analogy": true}, {"formula": "LaMg8Zn4", "space_group": "I4/mmm", "share_of_atoms": 0.182, "formation_energy_eV_per_atom": -0.171, "structure_is_from": "Alexandria"}, {"formula": "MgZn2", "space_group": "P6_3/mmc", "share_of_atoms": 0.179, "formation_energy_eV_per_atom": -0.165, "structure_is_from": "the Materials Project"}], "energy_above_that_mixture_meV_per_atom": 32}, "structure": {"cell": {"a": 9.309, "c": 13.789}, "sites": [["La", "6c", 0, 0, 0.3431], ["Mg", "6c", 0, 0, 0.0998], ["Mg", "9d", 0.5, 0, 0.5], ["Zn", "18f", 0.2891, 0, 0], ["Zn", "18h", 0.16, 0.84, 0.4863]], "relaxed_in": "r²SCAN", "before_relaxation": {"source": "a calculated one from the Alexandria database", "space_group": "R-3m", "cell": {"a": 9.388, "c": 13.949}, "sites": [["La", "6c", 0, 0, 0.3422], ["Mg", "6c", 0, 0, 0.1001], ["Mg", "9d", 0.5, 0, 0.5], ["Zn", "18f", 0.2916, 0, 0], ["Zn", "18h", 0.1595, 0.8405, 0.4845]]}}, "notes_on_the_results": {"notes": ["The relaxed crystal is itself among the listed phases, one from Alexandria.", "No lower state came from starting with parallel spins.", "Its electrons could fill whole bands, but these overlap the next by at least 0.70 eV."]}, "run_times": {"relaxation_and_ground_state": ["The learned potential PET-MAD, first guess at the structure, which DFT may not use (19 atoms): 10 s on 4 vCPUs (Intel Xeon).", "r²SCAN single point (19 atoms, 32 k-points, spin-polarised): 3 s on one H100 GPU.", "r²SCAN single point, 2 runs (19 atoms): 8 s (108 k-points, spin-polarised, light settings) and 10 s (7×7×7 k-mesh) on 16 vCPUs (AMD EPYC).", "r²SCAN single point, 2 runs (19 atoms, 108 k-points, light settings): 15 s (spin-polarised) and 18 s on 4 vCPUs.", "r²SCAN relaxation, 2 runs (19 atoms): 13 s (112 k-points, 5 steps) and 19 s (7×7×7 k-mesh, 4 steps) on 16 vCPUs.", "r²SCAN single point with band energies (19 atoms, 175 k-points, bands at 92 k-points): 3 s on one H100 GPU.", "Together these used 16 vCPU-minutes and 6 s of an H100."]}}